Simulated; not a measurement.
{"material": "CaSi on BeTe(110)", "family": "semiconductors under one contact", "design": {"semiconductor": "BeTe", "face": "(110)", "contact": "CaSi"}, "name": "CaSi on BeTe(110)", "semiconductor": "BeTe", "semiconductor_face": "(110)", "contact": "CaSi", "contact_structure": "CrB type", "contact_space_group": "Cmcm", "spin": "none, so any magnetic order is left out", "terminating_element": null, "segregated_element": null, "method": "Periodic cells of alternating semiconductor and contact, each with two interfaces and its own orientation of the contact, which takes the strain. The learned potential PET-MAD chose each cell's endings and arrangement. Our DFT code then relaxed all but the semiconductor's middle in r²SCAN (PAW, 480 eV). A barrier joins r²SCAN's Fermi level to the bulk's HSE06 band edges through the electrostatic potential in that middle, with spin–orbit coupling in the valence edge. It and the interface energy are means of the cell's two interfaces. The interface energy is against the bulk semiconductor and the strained contact, whose strain energy is the learned potential's, at the chemical potentials given, which are in the middle of any range that is left free, and against the pure element for any added atoms. That with no reservoir has each cell at the potentials that favour it least, of those that the two crystals allow. A relaxation has settled once its forces are under 0.12 eV/Å and the next step promises under 0.03 eV, or once they are under 0.35 eV/Å and two steps have gained under 0.03 eV.", "check_against_measurements": {"summary": "The calculated electron barriers were compared with 84 published values, for cleanly laid metals and a few silicides on 16 semiconductors, and their difference between two semiconductors under one contact was 0.42 eV off (root mean square), or 0.38 eV without two partly finished cases. Diamond, SiC, GaN and ZnO were then set aside, as their barriers had been 0.6 to 1.2 eV off in separate checks of changing the contact, and on the other eleven it was 0.30 eV off, against 0.58 eV for predicting none, with barriers that were 0.16 eV too low on average, and nearly 0.4 eV on ZnS, ZnTe and CdTe. The difference between two contacts on one III–V crystal was worse than predicting none, and so was that between two nitrides or other such compounds on Si or Ge. On Ge, counting a later comparison, six of the seven contacts that were calculated under 0.35 eV measure 0.49 to 0.60. The ordered alloys, InAs, GaSb, AlSb, AlP, BP, BAs, BeTe, CdSe, the polar faces of CdS, compound contacts on any of these but Si and Ge, hole barriers, interface energies and the effect of changing the face are unchecked.", "properties": {"electron barrier": {"bar": "missed, with an error in a change of 0.42 eV, against a bar of 0.40 and 1.50 for predicting no change, once two partly finished cases are counted", "least_change_taken_as_resolved": "0.45 eV"}}, "failed": {"a barrier's change between two contacts on one III–V crystal": "an error in a change of 0.22 eV, against a bar of 0.40 and 0.17 for predicting no change", "a barrier's change between two nitrides or other such compounds on Si or Ge": "an error in a change of 0.36 eV, against a bar of 0.40 and 0.26 for predicting no change"}}, "notes": ["every interface is clean and at 0 K; the search lets the outer 3 to 4 Å of each crystal mix, which for a reactive metal can take up most or all of the contact, as that may be only 11 Å thick", "the search is short and can miss the lowest arrangement, and the barriers have no image lowering or band bending", "the k-mesh is shifted to leave out the zone's centre, so states at a band's very edge aren't sampled; a negative barrier means that the Fermi level lies in the band, and its size is rough", "VASP supplied the band edges' small steps from the k-mesh to the true extrema, and the spin–orbit shift"], "caution": "Some of these results are doubtful; see the notes after them.", "electron_barrier_eV": 1.79, "hole_barrier_eV": 0.62, "hse06_band_gap_eV": 2.41, "interface_energy_J_per_m2": -1.17, "interface_energy_with_no_reservoir_J_per_m2": -0.41, "values_are": "means over the cells", "cells_without_a_result": 0, "barrier_standard_error_eV": 0.14, "barrier_standard_error_is": "from the 0.14 eV by which such a contact's cells usually scatter", "chemical_potentials_against_the_elements_eV": {"Be": -0.47, "Te": -0.47, "Ca": -0.61, "Si": -0.61}, "cells": [{"contact_face": "(110)", "contact_strains_percent": [2.6, -2.6], "area_angstrom2": 45.3, "formula": "Be22Ca16Si12Te26", "electron_barrier_eV": 1.79, "hole_barrier_eV": 0.62, "interface_energy_J_per_m2": -1.17, "k_mesh": [4, 4, 1], "largest_force_eV_per_angstrom": 0.045, "relaxation_settled": true, "thickest_mixed_layer_angstrom": 0.0, "contact_atoms": 28, "contact_atoms_over_3.6_angstrom_from_the_semiconductors": 20, "structure_from_the_learned_potential": {"lattice_angstrom": [[4.002, 5.66, 0.0], [-4.002, 5.66, 0.0], [-2.012, 2.413, 39.655]], "species": ["Si", "Si", "Si", "Si", "Ca", "Ca", "Ca", "Ca", "Te", "Te", "Te", "Te", "Be", "Be", "Be", "Be", "Te", "Te", "Te", "Te", "Be", "Be", "Te", "Te", "Be", "Be", "Te", "Te", "Be", "Be", "Te", "Te", "Be", "Be", "Te", "Te", "Be", "Be", "Te", "Te", "Be", "Be", "Te", "Te", "Be", "Be", "Te", "Te", "Be", "Be", "Be", "Be", "Te", "Te", "Te", "Te", "Ca", "Ca", "Ca", "Ca", "Si", "Si", "Si", "Si", "Ca", "Ca", "Ca", "Ca", "Si", "Si", "Si", "Si", "Ca", "Ca", "Ca", "Ca"], "cartesian_positions_angstrom": [[0.002, 2.799, -15.945], [0.002, 8.459, -15.945], [-2.0, 7.163, -15.27], [2.003, 7.163, -15.27], [-1.998, 4.35, -14.259], [2.004, 4.35, -14.259], [-0.002, 7.28, -12.76], [-0.002, 1.62, -12.758], [0.001, 4.434, -11.992], [0.001, 10.094, -11.992], [2.005, 7.103, -10.054], [-1.997, 7.103, -10.054], [0.004, 5.684, -9.897], [0.005, 11.344, -9.897], [2.002, 8.491, -8.025], [-2.0, 8.491, -8.025], [0.002, 4.229, -7.977], [0.002, 9.889, -7.977], [-2.001, 7.075, -6.004], [2.001, 7.075, -6.004], [-4.002, 5.66, -6.004], [0.0, 5.66, -6.004], [0.0, 9.905, -4.002], [0.0, 4.245, -4.002], [-2.001, 8.49, -4.002], [-2.001, 2.83, -4.002], [-2.001, 7.075, -2.001], [2.001, 7.075, -2.001], [0.0, 0.0, -2.001], [0.0, 5.66, -2.001], [0.0, 9.905, 0.0], [0.0, 4.245, 0.0], [2.001, 2.83, 0.0], [-2.001, 2.83, 0.0], [-2.001, 7.075, 2.001], [2.001, 7.075, 2.001], [-4.002, 5.66, 2.001], [0.0, 5.66, 2.001], [0.0, 9.905, 4.002], [0.0, 4.245, 4.002], [2.001, 2.83, 4.002], [-2.001, 2.83, 4.002], [-2.001, 7.075, 6.004], [2.001, 7.075, 6.004], [-4.002, 5.66, 6.004], [0.0, 5.66, 6.004], [-0.002, 4.231, 7.98], [-0.002, 9.891, 7.98], [-2.004, 8.492, 8.024], [1.998, 8.492, 8.024], [-0.004, 5.683, 9.901], [-0.004, 11.343, 9.901], [1.998, 7.105, 10.052], [-2.005, 7.105, 10.052], [-0.007, 10.095, 11.999], [-0.007, 4.435, 11.999], [-0.011, 1.628, 12.757], [-0.011, 7.288, 12.758], [1.994, 4.623, 14.277], [-2.008, 4.623, 14.277], [1.993, 7.463, 15.277], [-2.009, 7.463, 15.277], [-0.008, 6.173, 15.974], [-0.008, 0.513, 15.974], [-0.008, 3.319, 17.188], [-0.008, 8.979, 17.188], [1.992, 6.35, 18.302], [-2.01, 6.35, 18.302], [1.992, 3.53, 19.544], [-2.011, 3.53, 19.544], [-0.009, 7.85, 20.13], [-0.009, 2.19, 20.13], [-0.009, 5.031, 21.373], [-0.009, 10.692, 21.373], [1.992, 8.063, 22.483], [-2.01, 8.063, 22.483]]}, "structure_relaxed_in_r2scan": {"lattice_angstrom": [[4.002, 5.66, 0.0], [-4.002, 5.66, 0.0], [-2.011, 2.456, 39.708]], "species": ["Si", "Si", "Si", "Si", "Ca", "Ca", "Ca", "Ca", "Te", "Te", "Te", "Te", "Be", "Be", "Be", "Be", "Te", "Te", "Te", "Te", "Be", "Be", "Te", "Te", "Be", "Be", "Te", "Te", "Be", "Be", "Te", "Te", "Be", "Be", "Te", "Te", "Be", "Be", "Te", "Te", "Be", "Be", "Te", "Te", "Be", "Be", "Te", "Te", "Be", "Be", "Be", "Be", "Te", "Te", "Te", "Te", "Ca", "Ca", "Ca", "Ca", "Si", "Si", "Si", "Si", "Ca", "Ca", "Ca", "Ca", "Si", "Si", "Si", "Si", "Ca", "Ca", "Ca", "Ca"], "cartesian_positions_angstrom": [[0.001, 2.793, -15.966], [0.001, 8.453, -15.966], [-2.0, 7.188, -15.299], [2.002, 7.188, -15.299], [-2.0, 4.363, -14.255], [2.003, 4.363, -14.255], [0.0, 7.286, -12.756], [0.0, 1.626, -12.755], [0.002, 4.443, -11.996], [0.002, 10.103, -11.995], [2.003, 7.103, -10.037], [-2.0, 7.103, -10.037], [0.002, 5.687, -9.88], [0.002, 11.347, -9.88], [2.002, 8.488, -8.014], [-2.0, 8.488, -8.014], [0.001, 4.226, -7.975], [0.001, 9.886, -7.975], [-2.001, 7.075, -6.004], [2.001, 7.075, -6.004], [-4.002, 5.66, -6.004], [0.0, 5.66, -6.004], [0.0, 9.905, -4.002], [0.0, 4.245, -4.002], [-2.001, 8.49, -4.002], [-2.001, 2.83, -4.002], [-2.001, 7.075, -2.001], [2.001, 7.075, -2.001], [0.0, 0.0, -2.001], [0.0, 5.66, -2.001], [0.0, 9.905, 0.0], [0.0, 4.245, 0.0], [2.001, 2.83, 0.0], [-2.001, 2.83, 0.0], [-2.001, 7.075, 2.001], [2.001, 7.075, 2.001], [-4.002, 5.66, 2.001], [0.0, 5.66, 2.001], [0.0, 9.905, 4.002], [0.0, 4.245, 4.002], [2.001, 2.83, 4.002], [-2.001, 2.83, 4.002], [-2.001, 7.075, 6.004], [2.001, 7.075, 6.004], [-4.002, 5.66, 6.004], [0.0, 5.66, 6.004], [-0.002, 4.226, 7.973], [-0.002, 9.886, 7.973], [-2.003, 8.489, 8.013], [1.999, 8.489, 8.013], [-0.003, 5.682, 9.878], [-0.003, 11.342, 9.878], [1.998, 7.102, 10.033], [-2.005, 7.102, 10.033], [-0.006, 10.091, 11.992], [-0.006, 4.431, 11.992], [-0.008, 1.618, 12.748], [-0.008, 7.278, 12.749], [1.995, 4.605, 14.255], [-2.008, 4.605, 14.255], [1.994, 7.433, 15.299], [-2.009, 7.433, 15.299], [-0.007, 6.17, 15.974], [-0.007, 0.509, 15.974], [-0.008, 3.313, 17.195], [-0.008, 8.974, 17.195], [1.993, 6.361, 18.302], [-2.009, 6.361, 18.302], [1.993, 3.525, 19.567], [-2.009, 3.525, 19.567], [-0.008, 7.886, 20.141], [-0.008, 2.226, 20.141], [-0.008, 5.051, 21.406], [-0.008, 10.711, 21.406], [1.993, 8.101, 22.511], [-2.009, 8.101, 22.511]]}}], "notes_on_the_results": {"notes": ["in cell 1 the two interfaces together are rich in the semiconductor's anions, as the search could choose among a face's endings and add atoms; a real contact with fewer to draw on could have another barrier", "a negative interface energy may mean that the two crystals gain by reacting, or may come from where a free chemical potential was put in its range. The barrier is that of the arrangements found, and another search could give a different one", "the search could add or remove atoms at the chemical potentials given, as if from a reservoir, and the interface energy includes what that gained; had the two crystals been their only source, with pure elements left over, the same cells would give −0.41 J/m², or less if those elements reacted in turn"]}, "run_times": ["structure search with the learned potential PET-MAD, 6 runs (76 to 156 atoms): 425 to 762 s each on 16 vCPUs (AMD EPYC).", "r²SCAN relaxation in our DFT code (76 atoms): 43 s on 16 vCPUs (AMD EPYC).", "r²SCAN single point in our DFT code (76 atoms): 128 s on 16 vCPUs (AMD EPYC)."]}